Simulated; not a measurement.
{"formula": "CsSm(CO3)2", "space_group": "C2/c", "property": "point defect", "of": {"defect": "Zr on Sm's site"}, "method": {"name": "DD-RSH-CAM supercell at one k-point, with the atoms held where r²SCAN left them after a search in PBEsol, and corrected for its size", "program": "VASP 6.6.1, with our DFT code for the band gap and the permittivities, and pydefect 0.10.1 for the correction", "known_error": "Seventeen donors' levels were 0.19 eV from measured ones on average, but the six deeper than 0.1 eV were 0.4 off and the worst 1.7."}, "notes": ["Charges from +1 to −1 were calculated, in a supercell of 80 atoms whose images lie 9.5 Å apart. There, at one mean-value k-point, away from Γ, VASP relaxed ten defect structures with PBEsol, and then, with r²SCAN, the best at each charge that the defect held. A relaxation stops, often at its first step in the second functional, once it is predicted to gain under 4 meV more in the first or 8 meV in the second, and that gain is counted. One that runs out of steps may have up to 50 meV left. The size correction (after Kumagai and Oba) uses a static permittivity of 7.7 to 8.0 by axis.", "Where Zr has a partly filled d or f shell, its levels are less sure, since its structures and spins come from semilocal functionals, and a hybrid too can misplace such a shell.", "Only the nearest neighbours are listed, so longer bonds may be left out.", "In our tests on nine oxides of Zn, Cd or main-group metals, DD-RSH-CAM's gap was always wider than the measured one, by 0.7 eV on average. So this gap may be too wide, and levels may lie nearer one edge or both than is given.", "The remaining notes are on the crystal's structure and ground state.", "Sm is calculated as trivalent, with its 4f electrons held in the core, so their moment and levels are left out. Its PAW file is pslibrary's, regenerated with an added f projector that was set by agreement with VASP.", "Sm's empty 4f level may really lie below the conduction band, and narrow the gap.", "The gap in r²SCAN is usually too narrow, unless a real 4f level lies inside it."], "caution": "Some of these results are doubtful; see the notes after them.", "values": {"host_band_gap_eV": 8.8, "stable_charges": [1, 0], "transition_levels": [{"charges": "+1/0", "above_valence_band_eV": 6.01, "below_conduction_band_eV": 2.78}]}, "structure": {"cell": {"a": 9.132, "b": 9.396, "c": 7.411, "beta": 111.13}, "sites": [["Cs", "4e", 0, 0.1, 0.25], ["Sm", "4e", 0, 0.5951, 0.25], ["C", "8f", 0.2207, 0.3739, 0.2401], ["O", "8f", 0.0855, 0.3811, 0.0971], ["O", "8f", 0.1779, 0.2202, 0.753], ["O", "8f", 0.2438, 0.4671, 0.3742]], "relaxed_in": "r²SCAN", "starting_structure": "a calculated one from the Alexandria database"}, "ground_state": {"method": "r²SCAN", "program": "our DFT code", "energy_above_hull_meV_per_atom": 13, "magnetic_order_without_4f_moments": "none"}, "notes_on_the_results": {"notes": ["VASP then ran DD-RSH-CAM on three of the defect's structures and on the perfect cell, with the atoms held. Those are the states that were stable in r²SCAN or might become so, with any other spin that lay lowest in PBEsol but that neither of the two could hold, and the hybrid hasn't tested any other charge. The valence-band top is the perfect cell's highest level, moved by r²SCAN's step from its k-point to the true top, and the gap of 8.8 eV is DD-RSH-CAM's by our DFT code. The 4f electrons of Sm are held in the core, so any band edge, level or trapping that they would bring is left out. DD-RSH-CAM's share of exact exchange falls from 100% at short range to 36% at long range, which is the inverse of the crystal's electronic permittivity, and is half way between at 0.4 Å.", "As the Fermi level rises through the gap, the defect's charge goes from +1 to 0. (+1/0) lies 6.01 eV above the valence-band top and 2.78 eV below the conduction-band bottom. No negative state was found to be stable in the gap (though the crossing (0/−1) lies only 0.08 eV inside the conduction band).", "Counting from the valence-band top, the study from r²SCAN's energies, in HSE06's gap of 6.0 eV, has (+1/0) at 4.30 eV. That puts (+1/0) 1.75 eV below HSE06's conduction-band bottom.", "At a charge of +1, it has 8 O at 2.19 to 2.37 Å, where Sm had 8 O at 2.37 to 2.56 Å. At a charge of 0, with one unpaired electron and 89% of the atoms' spin on one Zr, it has 8 O at 2.29 to 2.48 Å, where Sm had 8 O at 2.37 to 2.56 Å.", "At a charge of −1, DD-RSH-CAM leaves a force of 1.3 eV/Å, net of any in the perfect cell, on an atom of a localised state that misses being stable by 0.08 eV, so that state might gain up to some tenths of an eV by relaxing.", "The remaining notes are on the crystal's structure and ground state.", "The crystal lies 13 meV per atom above another structure of this formula, one built by analogy with a form of CsPrC₂O₆, in space group P-1."]}, "run_times": {"this_property": ["Our DFT code, r²SCAN DFPT permittivity and Born charges with their ground state (20 atoms, 36 k-points): 1.9 min on 16 vCPUs (Intel Xeon).", "Our DFT code, RPA@r²SCAN dielectric matrix at one q-point with its ground state (20 atoms, 2 k-points, 1,237 empty bands, 150 eV screening cutoff): 29 s on 16 vCPUs (Intel Xeon).", "Our DFT code, DD-RSH-CAM single point (20 atoms, 18 k-points): 61 s on 16 vCPUs (Intel Xeon).", "Our DFT code, DD-RSH-CAM's screened stand-in single point with band energies (20 atoms, 18 k-points, bands at 1 k-point): 65 s on 16 vCPUs (Intel Xeon).", "Our DFT code, r²SCAN single point (20 atoms, 36 k-points): 16 s on 4 vCPUs (Intel Xeon).", "Our DFT code, HSE06 single point with band energies (20 atoms, 18 k-points, bands at 1 k-point): 37 s on 16 vCPUs (AMD EPYC).", "Our DFT code, r²SCAN single point with band energies (20 atoms, 63 k-points, bands at 4 k-points): 33 s on 4 vCPUs (Intel Xeon).", "Our DFT code, r²SCAN DFPT Γ-point phonons, permittivity and Born charges with their ground state (20 atoms, 36 k-points): 3.6 min on 16 vCPUs (AMD EPYC).", "pydefect, finite-size charge corrections, 12 runs: 2 to 4 s each on 4 vCPUs, summing to 31 s.", "Its runs, timed or not, include those on the perfect crystal, and the semilocal search for the defect's structures."]}}